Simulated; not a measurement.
{"series": "X–H + H on an anion → bare X + H₂, in a cell of charge +1 (X is the site's own atom), at the dangling bond that H109 leaves in a stack of SiO₂ on relaxed Si₀.₇₅Ge₀.₂₅(001), and in stacks of the same bonding, by the channel's share of Ge", "what_changes": "the channel's share of Ge", "about": "These values are gathered from the members' own records, and the series may have further members that aren't given here. A pair of members is compared in the methods that have both. The methods disagree on it if two put it in opposite orders, each by more than any stated margin, and it's otherwise too close to tell if one is within that margin. Signs are counted likewise. A percentage is null where the mean size is within the margin. Agreement between methods doesn't show that they're right.", "quantities": [{"quantity": "the barrier from the start, in eV", "methods_and_checks": [{"for": ["25%: a dangling bond on Ge, backed by three Si, with Si₀.₇₅Ge₀.₂₅"], "about": "Plane-wave PAW DFT, with waves that fade out about a cutoff of 510 eV and end at 561, the one k-point (¼, ¼, ¼) and 0.01 eV of Gaussian smearing. A learned potential proposed each route, and r²SCAN and HSE06 each relaxed its ends and its elastic band, unless a member's note says otherwise. The other hybrids are single points on HSE06's path, and the other functionals on r²SCAN's. Each member has its own lowest route, so the partner atoms can differ, as well as what the series changes. A route has a start and an end. Each is this route's own local minimum, with the reactants or the products side by side, and their lowest form can lie well under it. A site alone was relaxed once from the clean stack's structure, with no search for lower forms. Against 10 measured activation energies of H₂'s reaction with dangling bonds and of the H's loss, with zero-point terms, HSE06 was 0.35 eV off on average (16% of their size). That missed our marks, but beat predicting no change between like cases. The others' mean misses were: HISS 0.36 eV (17%), r²SCAN 0.39 eV (18%). At the Si and Ge of a channel, its barriers counted from H₂ in the gas were on average 0.33 eV too low (21%), and its energies to free an H atom 0.48 eV too high (18%). Some of the measured barriers count from H₂ dissolved in the oxide, which could move that first error by 0.1 eV (6%) either way. Those are all in Si, SiGe, SiC or SiO₂, and no other material's, passivant's or step's energy was checked. On SiO₂ on relaxed Si₀.₇₅Ge₀.₂₅(001): The alloy's order has two planes of pure Si and two of half Ge in turn, which a trend with depth will follow."}, {"for": ["50%: a dangling bond on Ge, backed by two Si and one Ge, with Si₀.₅Ge₀.₅"], "about": "Plane-wave PAW DFT, with waves that fade out about a cutoff of 510 eV and end at 561, the one k-point (¼, ¼, ¼) and 0.01 eV of Gaussian smearing. A learned potential proposed each route, and r²SCAN and HSE06 each relaxed its ends and its elastic band, unless a member's note says otherwise. The other hybrids are single points on HSE06's path, and the other functionals on r²SCAN's. Each member has its own lowest route, so the partner atoms can differ, as well as what the series changes. A route has a start and an end. Each is this route's own local minimum, with the reactants or the products side by side, and their lowest form can lie well under it. A site alone was relaxed once from the clean stack's structure, with no search for lower forms. Against 10 measured activation energies of H₂'s reaction with dangling bonds and of the H's loss, with zero-point terms, HSE06 was 0.35 eV off on average (16% of their size). That missed our marks, but beat predicting no change between like cases. The others' mean misses were: HISS 0.36 eV (17%), r²SCAN 0.39 eV (18%). At the Si and Ge of a channel, its barriers counted from H₂ in the gas were on average 0.33 eV too low (21%), and its energies to free an H atom 0.48 eV too high (18%). Some of the measured barriers count from H₂ dissolved in the oxide, which could move that first error by 0.1 eV (6%) either way. Those are all in Si, SiGe, SiC or SiO₂, and no other material's, passivant's or step's energy was checked. For SiO₂ on relaxed Si₀.₅Ge₀.₅(001), the HSE06 barrier for electrons from Si₀.₅Ge₀.₅ into amorphous SiO₂, as a mean over its interfaces, is 0.82 eV (27%) under one laboratory's measurement. "}, {"for": ["75%: a dangling bond on Ge, backed by two Ge and one Si, with Si₀.₂₅Ge₀.₇₅"], "about": "Plane-wave PAW DFT, with waves that fade out about a cutoff of 510 eV and end at 561, the one k-point (¼, ¼, ¼) and 0.01 eV of Gaussian smearing. A learned potential proposed each route, and r²SCAN and HSE06 each relaxed its ends and its elastic band, unless a member's note says otherwise. The other hybrids are single points on HSE06's path, and the other functionals on r²SCAN's. Each member has its own lowest route, so the partner atoms can differ, as well as what the series changes. A route has a start and an end. Each is this route's own local minimum, with the reactants or the products side by side, and their lowest form can lie well under it. A site alone was relaxed once from the clean stack's structure, with no search for lower forms. Against 10 measured activation energies of H₂'s reaction with dangling bonds and of the H's loss, with zero-point terms, HSE06 was 0.35 eV off on average (16% of their size). That missed our marks, but beat predicting no change between like cases. The others' mean misses were: HISS 0.36 eV (17%), r²SCAN 0.39 eV (18%). At the Si and Ge of a channel, its barriers counted from H₂ in the gas were on average 0.33 eV too low (21%), and its energies to free an H atom 0.48 eV too high (18%). Some of the measured barriers count from H₂ dissolved in the oxide, which could move that first error by 0.1 eV (6%) either way. Those are all in Si, SiGe, SiC or SiO₂, and no other material's, passivant's or step's energy was checked. For SiO₂ on relaxed Si₀.₂₅Ge₀.₇₅(001), the HSE06 barrier for electrons from Si₀.₂₅Ge₀.₇₅ into amorphous SiO₂, as a mean over its interfaces, is 0.81 eV (26%) under one laboratory's measurement. On SiO₂ on relaxed Si₀.₂₅Ge₀.₇₅(001): The alloy's order has two planes of pure Ge and two of half Ge in turn, which a trend with depth will follow."}], "members": [{"member": "25%: a dangling bond on Ge, backed by three Si, with Si₀.₇₅Ge₀.₂₅", "note": "In HSE06 and r²SCAN an atom over 5 Å away moves by over 0.4 Å between the ends, so the energies may include a change in the stack itself.", "HSE06": 0.65, "HISS": 0.76, "r²SCAN": 0.52}, {"member": "50%: a dangling bond on Ge, backed by two Si and one Ge, with Si₀.₅Ge₀.₅", "HSE06": 0.64, "HISS": 0.76, "r²SCAN": 0.51}, {"member": "75%: a dangling bond on Ge, backed by two Ge and one Si, with Si₀.₂₅Ge₀.₇₅", "HSE06": 0.65, "HISS": 0.78, "r²SCAN": 0.51}], "agreement": {"margin": 0.05, "all methods": {"on_each_member's_sign": {"agree": 3, "disagree": 0}, "on_each_pair's_order": {"agree": 0, "disagree": 0, "too_close_to_tell": 3}}, "HISS against HSE06": {"on_each_member's_sign": {"agree": 3, "disagree": 0}, "on_each_pair's_order": {"agree": 0, "disagree": 0, "too_close_to_tell": 3}, "mean_difference": 0.12, "mean_absolute_difference_as_percent_of_the_mean_size": 18.6, "mean_absolute_difference_in_changes_between_members_as_percent_of_their_mean_size": null}, "r²SCAN against HSE06": {"on_each_member's_sign": {"agree": 3, "disagree": 0}, "on_each_pair's_order": {"agree": 0, "disagree": 0, "too_close_to_tell": 3}, "mean_difference": -0.133, "mean_absolute_difference_as_percent_of_the_mean_size": 20.6, "mean_absolute_difference_in_changes_between_members_as_percent_of_their_mean_size": null}}}, {"quantity": "the reverse barrier, in eV", "methods_and_checks": [{"for": ["25%: a dangling bond on Ge, backed by three Si, with Si₀.₇₅Ge₀.₂₅"], "about": "Plane-wave PAW DFT, with waves that fade out about a cutoff of 510 eV and end at 561, the one k-point (¼, ¼, ¼) and 0.01 eV of Gaussian smearing. A learned potential proposed each route, and r²SCAN and HSE06 each relaxed its ends and its elastic band, unless a member's note says otherwise. The other hybrids are single points on HSE06's path, and the other functionals on r²SCAN's. Each member has its own lowest route, so the partner atoms can differ, as well as what the series changes. A route has a start and an end. Each is this route's own local minimum, with the reactants or the products side by side, and their lowest form can lie well under it. A site alone was relaxed once from the clean stack's structure, with no search for lower forms. Against 10 measured activation energies of H₂'s reaction with dangling bonds and of the H's loss, with zero-point terms, HSE06 was 0.35 eV off on average (16% of their size). That missed our marks, but beat predicting no change between like cases. The others' mean misses were: HISS 0.36 eV (17%), r²SCAN 0.39 eV (18%). At the Si and Ge of a channel, its barriers counted from H₂ in the gas were on average 0.33 eV too low (21%), and its energies to free an H atom 0.48 eV too high (18%). Some of the measured barriers count from H₂ dissolved in the oxide, which could move that first error by 0.1 eV (6%) either way. Those are all in Si, SiGe, SiC or SiO₂, and no other material's, passivant's or step's energy was checked. On SiO₂ on relaxed Si₀.₇₅Ge₀.₂₅(001): The alloy's order has two planes of pure Si and two of half Ge in turn, which a trend with depth will follow."}, {"for": ["50%: a dangling bond on Ge, backed by two Si and one Ge, with Si₀.₅Ge₀.₅"], "about": "Plane-wave PAW DFT, with waves that fade out about a cutoff of 510 eV and end at 561, the one k-point (¼, ¼, ¼) and 0.01 eV of Gaussian smearing. A learned potential proposed each route, and r²SCAN and HSE06 each relaxed its ends and its elastic band, unless a member's note says otherwise. The other hybrids are single points on HSE06's path, and the other functionals on r²SCAN's. Each member has its own lowest route, so the partner atoms can differ, as well as what the series changes. A route has a start and an end. Each is this route's own local minimum, with the reactants or the products side by side, and their lowest form can lie well under it. A site alone was relaxed once from the clean stack's structure, with no search for lower forms. Against 10 measured activation energies of H₂'s reaction with dangling bonds and of the H's loss, with zero-point terms, HSE06 was 0.35 eV off on average (16% of their size). That missed our marks, but beat predicting no change between like cases. The others' mean misses were: HISS 0.36 eV (17%), r²SCAN 0.39 eV (18%). At the Si and Ge of a channel, its barriers counted from H₂ in the gas were on average 0.33 eV too low (21%), and its energies to free an H atom 0.48 eV too high (18%). Some of the measured barriers count from H₂ dissolved in the oxide, which could move that first error by 0.1 eV (6%) either way. Those are all in Si, SiGe, SiC or SiO₂, and no other material's, passivant's or step's energy was checked. For SiO₂ on relaxed Si₀.₅Ge₀.₅(001), the HSE06 barrier for electrons from Si₀.₅Ge₀.₅ into amorphous SiO₂, as a mean over its interfaces, is 0.82 eV (27%) under one laboratory's measurement. "}, {"for": ["75%: a dangling bond on Ge, backed by two Ge and one Si, with Si₀.₂₅Ge₀.₇₅"], "about": "Plane-wave PAW DFT, with waves that fade out about a cutoff of 510 eV and end at 561, the one k-point (¼, ¼, ¼) and 0.01 eV of Gaussian smearing. A learned potential proposed each route, and r²SCAN and HSE06 each relaxed its ends and its elastic band, unless a member's note says otherwise. The other hybrids are single points on HSE06's path, and the other functionals on r²SCAN's. Each member has its own lowest route, so the partner atoms can differ, as well as what the series changes. A route has a start and an end. Each is this route's own local minimum, with the reactants or the products side by side, and their lowest form can lie well under it. A site alone was relaxed once from the clean stack's structure, with no search for lower forms. Against 10 measured activation energies of H₂'s reaction with dangling bonds and of the H's loss, with zero-point terms, HSE06 was 0.35 eV off on average (16% of their size). That missed our marks, but beat predicting no change between like cases. The others' mean misses were: HISS 0.36 eV (17%), r²SCAN 0.39 eV (18%). At the Si and Ge of a channel, its barriers counted from H₂ in the gas were on average 0.33 eV too low (21%), and its energies to free an H atom 0.48 eV too high (18%). Some of the measured barriers count from H₂ dissolved in the oxide, which could move that first error by 0.1 eV (6%) either way. Those are all in Si, SiGe, SiC or SiO₂, and no other material's, passivant's or step's energy was checked. For SiO₂ on relaxed Si₀.₂₅Ge₀.₇₅(001), the HSE06 barrier for electrons from Si₀.₂₅Ge₀.₇₅ into amorphous SiO₂, as a mean over its interfaces, is 0.81 eV (26%) under one laboratory's measurement. On SiO₂ on relaxed Si₀.₂₅Ge₀.₇₅(001): The alloy's order has two planes of pure Ge and two of half Ge in turn, which a trend with depth will follow."}], "members": [{"member": "25%: a dangling bond on Ge, backed by three Si, with Si₀.₇₅Ge₀.₂₅", "note": "In HSE06 and r²SCAN an atom over 5 Å away moves by over 0.4 Å between the ends, so the energies may include a change in the stack itself.", "HSE06": 0.28, "HISS": 0.36, "r²SCAN": 0.23}, {"member": "50%: a dangling bond on Ge, backed by two Si and one Ge, with Si₀.₅Ge₀.₅", "HSE06": 0.32, "HISS": 0.41, "r²SCAN": 0.27}, {"member": "75%: a dangling bond on Ge, backed by two Ge and one Si, with Si₀.₂₅Ge₀.₇₅", "HSE06": 0.38, "HISS": 0.48, "r²SCAN": 0.33}], "agreement": {"margin": 0.05, "all methods": {"on_each_member's_sign": {"agree": 3, "disagree": 0}, "on_each_pair's_order": {"agree": 2, "disagree": 0, "too_close_to_tell": 1}}, "HISS against HSE06": {"on_each_member's_sign": {"agree": 3, "disagree": 0}, "on_each_pair's_order": {"agree": 2, "disagree": 0, "too_close_to_tell": 1}, "mean_difference": 0.09, "mean_absolute_difference_as_percent_of_the_mean_size": 27.6, "mean_absolute_difference_in_changes_between_members_as_percent_of_their_mean_size": 20.0}, "r²SCAN against HSE06": {"on_each_member's_sign": {"agree": 3, "disagree": 0}, "on_each_pair's_order": {"agree": 2, "disagree": 0, "too_close_to_tell": 1}, "mean_difference": -0.05, "mean_absolute_difference_as_percent_of_the_mean_size": 15.3, "mean_absolute_difference_in_changes_between_members_as_percent_of_their_mean_size": 0.0}}}, {"quantity": "the reaction energy, in eV", "methods_and_checks": [{"for": ["25%: a dangling bond on Ge, backed by three Si, with Si₀.₇₅Ge₀.₂₅"], "about": "Plane-wave PAW DFT, with waves that fade out about a cutoff of 510 eV and end at 561, the one k-point (¼, ¼, ¼) and 0.01 eV of Gaussian smearing. A learned potential proposed each route, and r²SCAN and HSE06 each relaxed its ends and its elastic band, unless a member's note says otherwise. The other hybrids are single points on HSE06's path, and the other functionals on r²SCAN's. Each member has its own lowest route, so the partner atoms can differ, as well as what the series changes. A route has a start and an end. Each is this route's own local minimum, with the reactants or the products side by side, and their lowest form can lie well under it. A site alone was relaxed once from the clean stack's structure, with no search for lower forms. Against 10 measured activation energies of H₂'s reaction with dangling bonds and of the H's loss, with zero-point terms, HSE06 was 0.35 eV off on average (16% of their size). That missed our marks, but beat predicting no change between like cases. The others' mean misses were: HISS 0.36 eV (17%), r²SCAN 0.39 eV (18%). At the Si and Ge of a channel, its barriers counted from H₂ in the gas were on average 0.33 eV too low (21%), and its energies to free an H atom 0.48 eV too high (18%). Some of the measured barriers count from H₂ dissolved in the oxide, which could move that first error by 0.1 eV (6%) either way. Those are all in Si, SiGe, SiC or SiO₂, and no other material's, passivant's or step's energy was checked. On SiO₂ on relaxed Si₀.₇₅Ge₀.₂₅(001): The alloy's order has two planes of pure Si and two of half Ge in turn, which a trend with depth will follow."}, {"for": ["50%: a dangling bond on Ge, backed by two Si and one Ge, with Si₀.₅Ge₀.₅"], "about": "Plane-wave PAW DFT, with waves that fade out about a cutoff of 510 eV and end at 561, the one k-point (¼, ¼, ¼) and 0.01 eV of Gaussian smearing. A learned potential proposed each route, and r²SCAN and HSE06 each relaxed its ends and its elastic band, unless a member's note says otherwise. The other hybrids are single points on HSE06's path, and the other functionals on r²SCAN's. Each member has its own lowest route, so the partner atoms can differ, as well as what the series changes. A route has a start and an end. Each is this route's own local minimum, with the reactants or the products side by side, and their lowest form can lie well under it. A site alone was relaxed once from the clean stack's structure, with no search for lower forms. Against 10 measured activation energies of H₂'s reaction with dangling bonds and of the H's loss, with zero-point terms, HSE06 was 0.35 eV off on average (16% of their size). That missed our marks, but beat predicting no change between like cases. The others' mean misses were: HISS 0.36 eV (17%), r²SCAN 0.39 eV (18%). At the Si and Ge of a channel, its barriers counted from H₂ in the gas were on average 0.33 eV too low (21%), and its energies to free an H atom 0.48 eV too high (18%). Some of the measured barriers count from H₂ dissolved in the oxide, which could move that first error by 0.1 eV (6%) either way. Those are all in Si, SiGe, SiC or SiO₂, and no other material's, passivant's or step's energy was checked. For SiO₂ on relaxed Si₀.₅Ge₀.₅(001), the HSE06 barrier for electrons from Si₀.₅Ge₀.₅ into amorphous SiO₂, as a mean over its interfaces, is 0.82 eV (27%) under one laboratory's measurement. "}, {"for": ["75%: a dangling bond on Ge, backed by two Ge and one Si, with Si₀.₂₅Ge₀.₇₅"], "about": "Plane-wave PAW DFT, with waves that fade out about a cutoff of 510 eV and end at 561, the one k-point (¼, ¼, ¼) and 0.01 eV of Gaussian smearing. A learned potential proposed each route, and r²SCAN and HSE06 each relaxed its ends and its elastic band, unless a member's note says otherwise. The other hybrids are single points on HSE06's path, and the other functionals on r²SCAN's. Each member has its own lowest route, so the partner atoms can differ, as well as what the series changes. A route has a start and an end. Each is this route's own local minimum, with the reactants or the products side by side, and their lowest form can lie well under it. A site alone was relaxed once from the clean stack's structure, with no search for lower forms. Against 10 measured activation energies of H₂'s reaction with dangling bonds and of the H's loss, with zero-point terms, HSE06 was 0.35 eV off on average (16% of their size). That missed our marks, but beat predicting no change between like cases. The others' mean misses were: HISS 0.36 eV (17%), r²SCAN 0.39 eV (18%). At the Si and Ge of a channel, its barriers counted from H₂ in the gas were on average 0.33 eV too low (21%), and its energies to free an H atom 0.48 eV too high (18%). Some of the measured barriers count from H₂ dissolved in the oxide, which could move that first error by 0.1 eV (6%) either way. Those are all in Si, SiGe, SiC or SiO₂, and no other material's, passivant's or step's energy was checked. For SiO₂ on relaxed Si₀.₂₅Ge₀.₇₅(001), the HSE06 barrier for electrons from Si₀.₂₅Ge₀.₇₅ into amorphous SiO₂, as a mean over its interfaces, is 0.81 eV (26%) under one laboratory's measurement. On SiO₂ on relaxed Si₀.₂₅Ge₀.₇₅(001): The alloy's order has two planes of pure Ge and two of half Ge in turn, which a trend with depth will follow."}], "members": [{"member": "25%: a dangling bond on Ge, backed by three Si, with Si₀.₇₅Ge₀.₂₅", "note": "In HSE06 and r²SCAN an atom over 5 Å away moves by over 0.4 Å between the ends, so the energies may include a change in the stack itself.", "HSE06": 0.38, "HISS": 0.41, "r²SCAN": 0.3}, {"member": "50%: a dangling bond on Ge, backed by two Si and one Ge, with Si₀.₅Ge₀.₅", "HSE06": 0.33, "HISS": 0.36, "r²SCAN": 0.24}, {"member": "75%: a dangling bond on Ge, backed by two Ge and one Si, with Si₀.₂₅Ge₀.₇₅", "HSE06": 0.27, "HISS": 0.3, "r²SCAN": 0.18}], "agreement": {"margin": 0.05, "all methods": {"on_each_member's_sign": {"agree": 3, "disagree": 0}, "on_each_pair's_order": {"agree": 2, "disagree": 0, "too_close_to_tell": 1}}, "HISS against HSE06": {"on_each_member's_sign": {"agree": 3, "disagree": 0}, "on_each_pair's_order": {"agree": 2, "disagree": 0, "too_close_to_tell": 1}, "mean_difference": 0.03, "mean_absolute_difference_as_percent_of_the_mean_size": 9.2, "mean_absolute_difference_in_changes_between_members_as_percent_of_their_mean_size": 0.0}, "r²SCAN against HSE06": {"on_each_member's_sign": {"agree": 3, "disagree": 0}, "on_each_pair's_order": {"agree": 2, "disagree": 0, "too_close_to_tell": 1}, "mean_difference": -0.0867, "mean_absolute_difference_as_percent_of_the_mean_size": 26.5, "mean_absolute_difference_in_changes_between_members_as_percent_of_their_mean_size": 9.1}}}]}